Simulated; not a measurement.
{"formula": "SbAsP2", "space_group": "R3m", "property": "orbital make-up of the electronic states", "method": {"name": "r²SCAN+rVV10, with Löwdin's projections of the states", "program": "our DFT code", "known_error": "In our tests on 61 crystals, our DFT code and VASP agreed within 0.05 eV on a centre and 1 point on a share nine times in ten, but another choice of orbitals often changes a share by 10 to 60% of itself, and typically moves a centre by 0.1 eV, or by 0.3 for an early metal's d and 0.7 for a metal's p."}, "notes": ["Our DFT code projects the states on free atoms' orbitals, made orthogonal by Löwdin's method, and our own script averages over energy, so counts and shares are approximate.", "A shell's centre is the mean energy of the middle 80% of its filled states, over all its element's atoms, and its marks are the means around their 10% and 90% points. Its count includes its share of the bonds, so a formally empty shell has one too.", "Energies are from the Fermi level, and states are counted down to −17 eV. A shell may have gaps between its marks, so its centre is a mean and needn't be a level. Weight in a distant band can pull a mark far out, and the centre too.", "Densities of states are of both spins, and are converged to about 5%, except beside narrow peaks and in dips. Those at the Fermi level are averaged over about 0.1 eV, so beside a steep edge they take in its tail.", "The rest of the states lies in shells that aren't named, such as most elements' outer s, or in no orbital, as between the atoms.", "These states are calculated without spin–orbit coupling, which would split Sb 5p."], "structure": {"cell": {"a": 3.673, "c": 23.057}, "sites": [["Sb", "3a", 0, 0, 0], ["As", "3a", 0, 0, 0.1952], ["P", "3a", 0, 0, 0.4761], ["P", "3a", 0, 0, 0.7291]], "relaxed_in": "r²SCAN+rVV10", "starting_structure": "a calculated one from the Alexandria database"}, "values": {"filled_shells": {"Sb 5s": {"electrons_per_atom": 1.8, "centre_eV": -9.55, "lower_mark_eV": -13.7, "upper_mark_eV": -3.7}, "Sb 5p": {"electrons_per_atom": 3.0, "centre_eV": -4.2, "lower_mark_eV": -10.4, "upper_mark_eV": -1.7}, "As 4s": {"electrons_per_atom": 1.8, "centre_eV": -11.3, "lower_mark_eV": -14.6, "upper_mark_eV": -4.8}, "As 4p": {"electrons_per_atom": 3.2, "centre_eV": -4.24, "lower_mark_eV": -9.8, "upper_mark_eV": -1.6}, "P 3p": {"electrons_per_atom": 3.3, "centre_eV": -4.84, "lower_mark_eV": -10.6, "upper_mark_eV": -1.9}}, "states_at_the_fermi_level_per_eV_per_atom": 0.14, "mean_states_per_eV_per_atom_in_ranges_from_the_fermi_level": {"−1.5 to 0 eV": 0.18, "−0.3 to 0 eV": 0.11, "0 to 0.3 eV": 0.17, "0 to 1.5 eV": 0.52}, "shares_at_the_fermi_level_percent": {"P 3p": 28, "As 4p": 25, "Sb 5p": 23, "As 4s": 3, "Sb 5s": 3, "the rest": 19}, "states_at_the_fermi_level_per_eV_per_atom_of_its_element": {"Sb 5s": 0.014, "Sb 5p": 0.13, "As 4s": 0.016, "As 4p": 0.14, "P 3p": 0.078}}, "ground_state": {"method": "r²SCAN+rVV10", "program": "our DFT code", "energy_above_hull_meV_per_atom": 117, "magnetic_order": "none"}, "notes_on_the_results": {"notes": ["Within 1.5 eV of the Fermi level the density of states, per eV and atom and averaged over about 0.1 eV, is highest (0.80) at +0.85 eV. Within 1.5 eV of the Fermi level it is lowest (0.075) at −0.35 eV."]}, "run_times": {"this_property": ["Our DFT code, r²SCAN+rVV10 single point with density of states (4 atoms, 11×11×11 k-mesh, 21×21×21 k-mesh for the density of states): 42 s on 16 vCPUs (Intel Xeon)."]}}